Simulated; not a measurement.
{"formula": "La3Zn4Ge4", "space_group": "C2/m", "property": "Bader charges", "method": {"name": "r²SCAN, with Bader's analysis of the density", "program": "our DFT code", "known_error": "In our tests on over 100 crystals, our DFT code's and VASP's mean charges of an element differed by 0.01 e in the median, and by about 0.3 e at most, in perchlorates, where our DFT code's match a calculation with all the electrons."}, "notes": ["Sites are numbered by element in the order of the structure's list, and are given only where an element's atoms differ by 0.05 e or more.", "A Bader charge is not an oxidation state: in a salt it's usually smaller, and in an alloy it also counts how the atoms share the space.", "Our own script averages the atoms' charges, and gives any maximum of the density on a bond between two like atoms of a non-metal or metalloid to those atoms.", "Electrons between the atoms, as in an electride, count as an atom's unless the density has a maximum there."], "values": {"mean_charges_e": {"La": 1.46, "Zn": -0.15, "Ge": -0.95}, "charges_of_unlike_sites_e": {"Zn1": 0.0, "Zn2": -0.3, "Ge1": -0.86, "Ge2": -1.03}, "mean_basin_volumes_Å3": {"La": 23.0, "Zn": 17.4, "Ge": 24.6}}, "structure": {"cell": {"a": 15.671, "b": 4.309, "c": 7.301, "beta": 106.37}, "sites": [["La", "2a", 0, 0, 0], ["La", "4i", 0.1408, 0, 0.584], ["Zn", "4i", 0.3434, 0, 0.065], ["Zn", "4i", 0.3547, 0, 0.7249], ["Ge", "4i", 0.2072, 0, 0.1822], ["Ge", "4i", 0.496, 0, 0.3222]], "relaxed_in": "r²SCAN", "starting_structure": "a calculated one from the Alexandria database"}, "ground_state": {"method": "r²SCAN", "program": "our DFT code", "energy_above_hull_meV_per_atom": 27, "magnetic_order": "none"}, "notes_on_the_results": {"notes": ["The remaining notes are on the crystal's structure and ground state.", "The crystal lies 27 meV per atom above another structure of this formula, one from OQMD in space group Immm."]}, "run_times": {"this_property": ["Our DFT code, r²SCAN single point with Bader charges (11 atoms, 432 k-points): 22 s on 16 vCPUs (AMD EPYC)."]}}